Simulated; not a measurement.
{"material": "amorphous Si₆₄Al₂₅P₁₁ oxide", "nominal_atomic_percent": {"Al": 8.53, "O": 65.87, "P": 3.75, "Si": 21.84}, "how_its_cells_were_made": "The learned potential PET-MAD-S 1.6 cooled 6 melts of about 98 atoms (starting temperature 4000 to 4400 K) at 88 to 96 K/ps, with its pressure corrected to DFT's, to 45% of their starting temperature, and then to 300 K in a few ps. VASP, in r²SCAN+rVV10 without spin, then relaxed each glass's atoms and volume at 0 K. Springs kept the hot anions from pairing. So fast a quench leaves more disorder than a real glass has, and the composition may really crystallise or unmix.", "cell": "Number 5 of 6. One cell's values scatter about the glass's.", "atoms_in_the_cell": {"Al": 9, "O": 65, "P": 3, "Si": 22}, "structure": {"method": "A learned potential's quench, last relaxed in r²SCAN+rVV10 by our DFT code.", "cubic_cell_side_angstrom": 11.031, "positions_angstrom": {"Al": [[10.05, 10.42, 5.82], [3.7, 9.25, 5.86], [4.01, 5.93, 9.89], [8.17, 0.66, 7.29], [7.63, 1.75, 4.82], [8.57, 6.77, 1.57], [6.01, 1.69, 0.16], [6.99, 7.12, 5.52], [1.14, 6.15, 3.17]], "O": [[6.55, 0.56, 4.23], [9.08, 0.18, 1.37], [4.45, 5.17, 2.29], [2.49, 6.46, 10.71], [8.87, 0.66, 5.59], [5.34, 5.89, 10.96], [8.72, 6.74, 5.36], [4.5, 2.52, 10.92], [6.74, 10.93, 7.91], [4.57, 7.86, 2.59], [3.58, 4.37, 9.29], [9.09, 4.1, 9.51], [1.67, 0.56, 2.52], [9.0, 1.73, 8.39], [2.58, 8.14, 6.52], [0.8, 5.94, 1.47], [4.24, 0.47, 2.98], [0.66, 10.92, 5.72], [4.23, 6.97, 8.37], [2.79, 9.35, 1.71], [1.78, 11.03, 11.03], [4.69, 2.05, 7.48], [5.81, 8.84, 9.19], [10.96, 7.25, 6.33], [9.48, 10.22, 7.55], [7.13, 2.13, 6.49], [6.15, 9.83, 2.22], [5.15, 8.8, 6.6], [10.02, 6.36, 8.57], [9.21, 2.92, 1.81], [6.85, 4.32, 1.59], [7.85, 3.23, 3.95], [6.71, 3.04, 8.9], [4.14, 10.84, 8.7], [0.15, 9.63, 1.5], [3.25, 2.79, 2.49], [0.35, 5.07, 10.28], [0.3, 8.66, 8.55], [9.04, 6.26, 11.02], [3.49, 5.65, 6.23], [2.38, 1.68, 4.65], [6.81, 8.31, 4.23], [9.86, 8.94, 4.9], [8.87, 5.43, 2.65], [8.87, 8.5, 1.58], [5.68, 4.34, 6.87], [0.36, 0.25, 8.95], [10.69, 1.72, 11.02], [2.13, 4.85, 3.64], [7.98, 2.05, 10.79], [9.67, 9.75, 10.3], [10.77, 6.8, 3.95], [5.8, 6.03, 4.92], [6.7, 6.95, 1.89], [2.19, 7.52, 3.25], [2.28, 4.12, 0.49], [6.04, 0.15, 10.46], [3.38, 10.94, 6.22], [4.39, 3.85, 4.58], [3.46, 9.4, 4.16], [1.61, 6.37, 8.05], [6.84, 7.11, 7.3], [2.17, 1.52, 7.34], [2.03, 2.23, 9.83], [6.37, 1.46, 1.8]], "P": [[3.24, 8.52, 2.95], [1.49, 5.43, 0.23], [10.03, 7.44, 5.1]], "Si": [[9.65, 9.72, 0.93], [8.18, 3.98, 2.57], [0.93, 1.11, 10.2], [9.26, 1.68, 0.8], [3.19, 3.24, 10.36], [5.87, 0.33, 2.81], [1.93, 0.79, 5.9], [5.77, 5.53, 1.43], [1.56, 10.4, 1.44], [10.43, 9.98, 8.88], [8.26, 2.76, 9.31], [4.86, 4.98, 5.63], [6.17, 8.33, 2.79], [3.53, 4.19, 3.23], [0.21, 7.18, 7.92], [9.81, 5.48, 9.9], [5.62, 7.94, 7.87], [2.94, 6.77, 7.22], [3.65, 0.86, 7.61], [2.93, 1.37, 3.15], [5.74, 10.48, 9.08], [6.05, 2.9, 7.41]]}}, "density": {"method": "The volume that VASP's r²SCAN+rVV10 gave after the learned potential's quench.", "known_error": "It was 4% from the measured density (root mean square) in 45 oxide glasses and dense films.", "g_per_cm3": 2.47}, "thermal_conductivity": {"method": "Calculated by the harmonic theory of Allen and Feldman, in r²SCAN+rVV10 without spin, by our plane-wave PAW DFT code. That relaxed the cell's atoms again at its volume, to 0.003 eV/Å, and found its force constants by perturbation theory, at 500 eV and Γ. They were interpolated to 4×4×4 wavevectors, with the long-ranged forces of the Born charges. A mode's diffusivity sums its couplings to the others by the heat flux, and we gave that sum's delta function a Gaussian's standard deviation of 1.5 meV, which is four spacings of the lower half of the modes. The modes have Bose–Einstein statistics, and the structure is frozen at every temperature. Anharmonicity, the long free paths of sound waves, any electrons' heat and a film's interfaces are left out.", "known_error": "It usually reads low, and it failed its check on films. For about 55 bulk oxide glasses at room temperature, it gave a median 0.8 of the measured value, and 0.65 to 1.1 for eight in ten. About a quarter of those were measured as diffusivities, which we multiplied by our own heat capacities. For 19 oxide and nitride films the median was 0.8 too, but that range was 0.5 to 1.6, and it predicted the changes between one laboratory's films no better than assuming none. In–Zn and In–Ga–Zn oxides read 0.45 to 0.75, and no oxide of Hf or Zr could be checked. Other temperatures are nearly unchecked, and the cold values can be much lower still, as Si₃N₄'s was at 100 K.", "at_300_k_w_per_m_k": 0.986, "along_x_y_and_z_at_300_k_w_per_m_k": [1.02, 1.06, 0.885], "by_temperature_w_per_m_k": {"100 K": 0.486, "150 K": 0.68, "200 K": 0.815, "250 K": 0.913, "300 K": 0.986, "400 K": 1.09, "500 K": 1.15, "600 K": 1.19}}, "dielectric_response": {"method": "Perturbation theory in r²SCAN+rVV10 by our DFT code, on a shifted 2×2×2 mesh, with the ions' part from the harmonic modes at Γ. One soft mode can dominate that part in a cell.", "known_error": "These weren't themselves checked against measurements. In 356 oxide cells both constants were a median 2% above those of a method in VASP, whose static constant erred by about 25% against measured oxides. That one was 1.6 to 1.8 times too high for five of nine films with much La or Zr, and only 0.4 to 0.6 of the four highest measured constants, those of Nb₂O₅, SrTa₂O₆, LaLuO₃ and a bismuth borate.", "electronic_dielectric_constant": 2.31, "static_dielectric_constant": 4.53, "mean_born_charges_e": {"Al": 2.75, "O": -1.63, "P": 3.57, "Si": 3.2}}, "run_times": ["r²SCAN+rVV10 relaxation, perturbation theory with a field and Allen–Feldman sums in our DFT code (99 atoms): 445 s on 16 vCPUs (AMD EPYC)."]}